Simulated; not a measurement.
{"material": "amorphous Si₆₀Al₃₂Zr₈ oxynitride with 51% N", "family": "silicate glasses and oxynitrides", "design": {"base": "Si", "second": "Al", "second_percent": 32, "third": "Zr", "third_percent": 8, "fourth": null, "fourth_percent": 0, "nitrogen": 51}, "nominal_atomic_percent": {"Al": 12.98, "N": 30.32, "O": 29.13, "Si": 24.33, "Zr": 3.24}, "method": "One cell of this glass, which learned potentials quenched from the melt and DFT then relaxed. One cell's values scatter about the glass's. Springs kept the hot anions from pairing. So fast a quench leaves more disorder than a real glass has, and the composition may really crystallise or unmix. VASP then calculated the cells in r²SCAN+rVV10 at one k-point, without spin. A cell counts as relaxed if no force is over 0.15 eV/Å. A learned potential proposes how the ions follow a strain or a field, and directions in which it slides are pinned. That can leave one cell's modulus a fifth too high. The moduli are Voigt's averages, an upper bound. Neighbours are counted within 1.32 times the cation's usual distance to its three nearest anions, and their means are over the cations. The mean bond length averages each kind of bond's median. The formation energy is from the elements' crystals and molecules, whose runs had their own cutoff and k-meshes, with no correction. The electrons' responses are plain r²SCAN's. The spectrum is of independent electrons on a finer mesh, with the empty bands raised by HSE06's shift. Tauc's line is fitted where α is 30,000 to 200,000 per cm, and no gap is given where it ends well below the cells' lowest transitions. The index is at 633 nm, from ε∞ in a finite field, with that spectrum's dispersion.", "check_against_measurements": {"summary": "Against measurements on dense films and bulk glasses of oxides and oxynitrides, this method's mean error, and its root-mean-square error in a change, were: density 1% low and 5% (45 cases); Young's modulus 18% low and 21% (29 cases); index 1% high and 3% (34 cases); dielectric constant κ 3% low and 37% (76 cases); Tauc gap 13% low and 23% (31 cases, and 1 with no value). Over amorphous materials of all sorts, they were 1% high and 2% for 50 bond lengths, and 1% high and 13% for 53 coordination numbers. No formation energy or thermal conductivity was compared.", "properties": {"density": {"bar": "met", "least_change_taken_as_resolved": "12%"}, "Young's modulus": {"bar": "missed, with an error in a change of 21% (23% among films), against a bar of 11% and 64% for predicting no change", "least_change_taken_as_resolved": "26%"}, "refractive index": {"bar": "missed, with an error in a change of 4.1% among films, against a bar of 3.5% and 19% for predicting no change", "least_change_taken_as_resolved": "7%"}, "dielectric constant κ": {"bar": "missed, with an error in a change of 37% (45% among films), against a bar of 15% and 90% for predicting no change", "least_change_taken_as_resolved": "45%"}, "Tauc gap": {"bar": "missed, with an error in a change of 23%, against a bar of 9% and 39% for predicting no change", "least_change_taken_as_resolved": "26%"}, "mean bond length": {"bar": "missed, with an error in a change of 2.7% among films, against a bar of 2% and 22% for predicting no change", "least_change_taken_as_resolved": "4%"}, "mean coordination number": {"bar": "missed, with an error in a change of 13% (15% among films), against a bar of 10% and 69% for predicting no change", "least_change_taken_as_resolved": "17%"}}}, "atoms_in_the_cell": {"Al": 13, "N": 29, "O": 28, "Si": 23, "Zr": 3}, "density_g_per_cm3": 3.275, "youngs_modulus_gpa": 196.469, "mean_coordination": 4.282, "mean_bond_length_angstrom": 1.813, "formation_energy_ev_per_atom": -2.087, "static_dielectric_constant": 8.862, "refractive_index": 1.91, "tauc_gap_ev": 3.675, "bulk_modulus_gpa": 143.287, "shear_modulus_gpa": 77.26, "electronic_dielectric_constant": 3.554, "hse06_gap_between_levels_at_gamma_ev": 3.939, "failures": [], "structure_from_the_learned_potential": {"cubic_cell_side_angstrom": 10.261, "positions_angstrom": {"Al": [[2.113, 1.223, 3.012], [7.156, 3.033, 2.305], [1.106, 8.456, 1.974], [4.098, 9.296, 9.209], [4.283, 9.642, 4.433], [3.085, 6.648, 5.126], [8.438, 7.122, 7.007], [6.995, 5.037, 6.043], [2.329, 4.356, 3.655], [6.142, 1.514, 4.273], [4.237, 4.484, 7.102], [3.988, 2.34, 0.167], [10.222, 5.281, 7.292]], "N": [[6.453, 4.803, 1.772], [9.839, 6.645, 5.914], [2.565, 2.646, 4.176], [2.473, 1.499, 9.631], [0.378, 3.56, 8.101], [5.753, 10.129, 3.202], [8.38, 5.154, 7.405], [6.566, 6.922, 6.69], [3.599, 2.737, 7.187], [0.203, 1.576, 3.007], [6.363, 1.753, 1.248], [6.245, 5.614, 4.476], [9.378, 1.006, 7.576], [0.093, 2.327, 0.452], [1.705, 1.273, 6.6], [4.459, 7.865, 4.793], [4.561, 1.065, 5.315], [6.996, 7.799, 1.624], [6.555, 5.577, 9.35], [4.798, 9.545, 0.669], [9.299, 0.078, 5.023], [7.946, 3.051, 9.371], [6.072, 3.877, 7.168], [5.786, 8.215, 9.07], [4.664, 6.636, 0.67], [3.8, 5.224, 2.845], [0.49, 8.268, 3.711], [8.52, 8.551, 8.18], [0.849, 6.452, 8.461]], "O": [[2.249, 7.724, 6.299], [9.227, 6.126, 3.25], [0.096, 7.303, 0.883], [2.55, 10.077, 4.08], [4.387, 4.004, 0.085], [2.66, 7.7, 2.098], [1.528, 10.249, 1.503], [7.46, 0.224, 9.597], [0.169, 10.056, 9.696], [5.418, 1.859, 9.216], [7.147, 1.717, 5.788], [7.817, 1.754, 3.458], [4.28, 6.037, 7.961], [3.9, 0.199, 7.882], [2.7, 8.315, 8.998], [5.787, 3.173, 3.595], [1.118, 4.046, 2.392], [6.419, 10.056, 7.264], [2.149, 5.678, 0.539], [0.697, 9.053, 7.44], [8.501, 9.739, 2.539], [3.498, 5.029, 5.63], [9.764, 4.994, 10.236], [3.794, 1.505, 1.819], [9.607, 2.677, 5.79], [8.775, 3.739, 2.067], [1.555, 5.903, 4.288], [7.16, 8.214, 4.379]], "Si": [[3.265, 6.315, 1.583], [9.711, 3.395, 9.549], [6.922, 1.726, 9.938], [8.701, 1.284, 6.011], [5.417, 4.79, 3.238], [9.105, 0.705, 3.442], [5.47, 5.158, 0.382], [5.186, 0.553, 1.712], [7.13, 8.936, 2.911], [3.103, 2.035, 5.591], [0.293, 2.227, 7.063], [7.054, 9.313, 8.511], [0.767, 6.167, 10.139], [7.247, 4.315, 8.394], [5.994, 7.235, 5.035], [10.252, 2.975, 2.077], [1.065, 0.909, 0.195], [5.633, 8.035, 0.625], [5.723, 6.69, 8.21], [1.723, 7.766, 7.854], [9.721, 9.749, 8.284], [0.087, 6.722, 4.312], [2.788, 1.414, 7.979]], "Zr": [[0.933, 9.388, 5.296], [5.541, 1.607, 7.122], [8.354, 5.959, 1.584]]}}, "structure_relaxed_by_dft": {"cubic_cell_side_angstrom": 10.251, "positions_angstrom": {"Al": [[2.101, 1.222, 3.017], [7.145, 3.035, 2.304], [1.109, 8.454, 1.966], [4.085, 9.295, 9.211], [4.273, 9.638, 4.431], [3.089, 6.64, 5.13], [8.427, 7.115, 6.997], [6.984, 5.038, 6.035], [2.325, 4.352, 3.652], [6.14, 1.52, 4.268], [4.235, 4.474, 7.097], [3.987, 2.338, 0.163], [10.215, 5.285, 7.277]], "N": [[6.441, 4.797, 1.772], [9.846, 6.675, 5.914], [2.541, 2.644, 4.181], [2.479, 1.494, 9.626], [0.381, 3.562, 8.085], [5.747, 10.12, 3.209], [8.375, 5.152, 7.38], [6.556, 6.914, 6.683], [3.589, 2.735, 7.181], [0.2, 1.578, 2.994], [6.343, 1.754, 1.247], [6.24, 5.612, 4.469], [9.375, 1.002, 7.561], [0.101, 2.328, 0.447], [1.705, 1.26, 6.589], [4.455, 7.858, 4.78], [4.558, 1.074, 5.31], [6.984, 7.782, 1.624], [6.555, 5.579, 9.341], [4.789, 9.539, 0.677], [9.292, 0.071, 5.001], [7.939, 3.046, 9.359], [6.067, 3.872, 7.164], [5.773, 8.212, 9.063], [4.656, 6.628, 0.665], [3.79, 5.206, 2.829], [0.494, 8.259, 3.699], [8.511, 8.534, 8.183], [0.848, 6.443, 8.456]], "O": [[2.261, 7.705, 6.31], [9.214, 6.11, 3.256], [0.091, 7.299, 0.88], [2.538, 10.069, 4.096], [4.395, 3.996, 0.067], [2.655, 7.692, 2.086], [1.535, 10.239, 1.512], [7.451, 0.222, 9.59], [0.172, 10.043, 9.693], [5.408, 1.855, 9.202], [7.144, 1.714, 5.784], [7.808, 1.758, 3.454], [4.268, 6.025, 7.958], [3.902, 0.189, 7.871], [2.692, 8.311, 9.01], [5.776, 3.171, 3.596], [1.11, 4.056, 2.392], [6.432, 10.045, 7.243], [2.142, 5.659, 0.538], [0.699, 9.042, 7.443], [8.484, 9.736, 2.514], [3.508, 5.017, 5.617], [9.75, 4.989, 10.222], [3.784, 1.514, 1.821], [9.607, 2.67, 5.77], [8.761, 3.736, 2.053], [1.559, 5.898, 4.292], [7.164, 8.205, 4.372]], "Si": [[3.26, 6.302, 1.579], [9.707, 3.391, 9.533], [6.914, 1.725, 9.934], [8.699, 1.274, 5.995], [5.404, 4.789, 3.235], [9.095, 0.704, 3.424], [5.467, 5.154, 0.379], [5.175, 0.552, 1.722], [7.122, 8.923, 2.903], [3.094, 2.033, 5.587], [0.3, 2.225, 7.05], [7.043, 9.299, 8.505], [0.765, 6.157, 10.128], [7.248, 4.316, 8.381], [5.99, 7.234, 5.027], [10.242, 2.978, 2.072], [1.07, 0.907, 0.2], [5.618, 8.027, 0.632], [5.711, 6.686, 8.204], [1.726, 7.757, 7.86], [9.707, 9.738, 8.282], [0.091, 6.717, 4.307], [2.785, 1.405, 7.973]], "Zr": [[0.923, 9.355, 5.301], [5.547, 1.603, 7.117], [8.352, 5.948, 1.582]]}}, "run_times": ["melt and quench on the learned potential PET-MAD-S 1.6 (with VASP's single points, to correct its pressure), 6 runs (96 to 101 atoms): 6,443 to 6,773 s each on 4 vCPUs (AMD EPYC).", "r²SCAN+rVV10 relaxation in VASP, 6 runs (96 to 101 atoms): 178 to 308 s each on 16 vCPUs (AMD EPYC, Intel Xeon).", "r²SCAN response to a field in VASP, 4 runs (96 to 101 atoms): 464 to 1,075 s each on 16 vCPUs (AMD EPYC, Intel Xeon).", "r²SCAN+rVV10 force constants in VASP, 4 runs (96 to 101 atoms): 458 to 720 s each on 16 vCPUs (AMD EPYC, Intel Xeon).", "r²SCAN+rVV10 elastic constants in VASP, 6 runs (96 to 101 atoms): 455 to 1,204 s each on 16 vCPUs (AMD EPYC, Intel Xeon).", "HSE06 levels in VASP, 4 runs (96 to 101 atoms): 103 to 189 s each on 16 vCPUs (AMD EPYC, Intel Xeon).", "r²SCAN optical spectrum in VASP, 4 runs (96 to 101 atoms): 382 to 549 s each on 16 vCPUs (AMD EPYC, Intel Xeon)."]}